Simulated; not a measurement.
{"formula": "Sc6SbO12", "space_group": "R-3", "property": "Mössbauer parameters", "of": {"nucleus": "121Sb"}, "method": {"name": "r²SCAN", "program": "dft", "known_error": "In our tests its isomer shifts missed 16 measured ones by 0.5 mm/s on average, and its quadrupole couplings missed 83 measured ones of various elements, three of them Sb's, by 10% in the median."}, "notes": ["The parameters are for atoms at rest. Velocities are for the γ ray of 37.13 keV. The coupling is eQVzz, for the ground level's tabulated quadrupole moment Q of −543 mb (Stone, IAEA, INDC(NDS)-0833, 2021).", "The hyperfine field rests on the calculated magnetic order, leaves out its orbital and dipolar parts, and isn't given as a value. At Sb in Pd₂MnSb it was 15% too large (Phys. Rev. C 13, OSTI 7362589).", "The isomer shift is against InSb, from the density at the nucleus by a straight line that is fitted to the measured shifts of 16 sites. In our tests that line put InSb itself at +0.47 mm/s, and not at zero. How well it ranks similar crystals hasn't been tested.", "Spin–orbit coupling is left out, which can move the gradients at and beside Sb. In our tests it moved some heavy elements' by next to nothing, and Bi's in Bi₂Se₃ by over half.", "The gradients are those of the magnetic state, whose order, uneven filling of the orbitals or slight distortion can give a site a gradient or an asymmetry that the structure's symmetry forbids.", "The remaining notes are on the crystal's structure and ground state.", "Without a U, r²SCAN can turn an insulating oxide or halide with moments into a metal.", "r²SCAN can give a metal moments that are too large, or that the real one lacks, and can choose the wrong order."], "caution": "The crystal's structure or ground state is in some doubt; see the notes after the results.", "structure": {"cell": {"a": 9.279, "c": 8.709}, "sites": [["Sc", "18f", 0.0391, 0.2532, 0.6453], ["Sb", "3a", 0, 0, 0], ["O", "18f", 0.03, 0.1958, 0.8831], ["O", "18f", 0.0283, 0.2156, 0.3951]], "relaxed_in": "r²SCAN", "starting_structure": "a calculated one from the Alexandria database"}, "values": {"sites": {"Sb": {"isomer_shift_mm_per_s": 8.35, "quadrupole_coupling_mm_per_s": -2.57, "Vzz_1e21_V_per_m2": 5.86, "asymmetry": 0, "Vzz_axis": "along c", "contact_hyperfine_field_T": null}}}, "ground_state": {"method": "r²SCAN", "program": "dft", "energy_above_hull_meV_per_atom": 52, "magnetic_order": "ferromagnetic", "kind_of_order_is_decided_in_this_method": false}, "notes_on_the_results": {"notes": ["At Sb the calculation gives a contact hyperfine field of −4.8 T, counted as positive along the crystal's net spin moment.", "By Löwdin's projections, Sb's valence shell holds 0.97 s and 1.79 p electrons, of which the p orbital along the axis of Vzz holds 0.59 electrons, and the two across it 0.60 each on average. These counts move charge from anions to cations, so they compare only between sites with like neighbours, and to about 0.03 electron. In our tests an imbalance of under 0.2 electron followed the gradient poorly. In a few test crystals an s electron was worth about −19 mm/s of shift, and a p electron +1.", "The remaining notes are on the crystal's structure and ground state.", "The magnetic order is undecided, since no order with opposed spins was tried.", "The ground state's Fermi level lies about 0.2 eV below a gap of about 4.3 eV, with 1 hole between them for every 19 atoms."]}, "run_times": {"this_property": ["r²SCAN single point with electric field gradients, 2 runs (19 atoms, spin-polarised): 39 s (8×8×8 k-mesh) and 71 s (1,024 k-points) on 16 vCPUs (AMD EPYC).", "r²SCAN single point (19 atoms, 8×8×8 k-mesh, spin-polarised): 60 s on 16 vCPUs (AMD EPYC).", "Together these used 45 vCPU-minutes."]}}